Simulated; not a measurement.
{"formula": "Yb(HF)(BF4)2F", "space_group": "P2_1/m", "property": "band gap", "method": {"name": "HSE06, without phonons or spin–orbit coupling", "program": "dft", "known_error": "We have no test on such magnets, and in our tests on 44 magnetic insulators of 3d metals HSE06 missed the measured gap by 0.7 eV on average."}, "notes": ["Spin–orbit coupling, which is left out, splits a partly filled f shell, and may change this gap markedly.", "Coordinates of k are in the reciprocal axes of the conventional cell.", "The remaining notes are on the crystal's structure and ground state.", "r²SCAN binds trivalent Yb too weakly, by about 0.6 eV for each Yb atom beyond its usual error, and divalent YbCl₂ by 0.4, in our tests against measurement. It also puts Yb's filled 4f levels too high, which narrows the gap of a compound of divalent Yb or closes it.", "r²SCAN can choose the wrong magnetic order, or give one to a crystal that really has none."], "caution": "The crystal's structure or ground state is in some doubt; see the notes after the results.", "structure": {"cell": {"a": 6.902, "b": 5.579, "c": 8.572, "beta": 113.14}, "sites": [["Yb", "2e", 0.2263, 0.25, 0.1532], ["B", "2e", 0.4223, 0.25, 0.81], ["B", "2e", 0.742, 0.25, 0.5513], ["H", "2e", 0.9379, 0.25, 0.3493], ["F", "2a", 0, 0, 0], ["F", "2e", 0.2721, 0.25, 0.8829], ["F", "2e", 0.3331, 0.25, 0.6385], ["F", "2e", 0.5656, 0.25, 0.3993], ["F", "2e", 0.9238, 0.25, 0.5186], ["F", "2e", 0.9358, 0.25, 0.2364], ["F", "4f", 0.2579, 0.5461, 0.352], ["F", "4f", 0.4457, 0.5448, 0.1299]], "relaxed_in": "r²SCAN", "starting_structure": "a guess, made by putting other elements into another crystal's structure, and relaxing or resizing it with learned potentials"}, "values": {"band_gap_eV": 5.84, "gap_type": "direct", "valence_top_at": "zone-boundary point k = (0, 0, 0.5)", "conduction_bottom_at": "zone-boundary point k = (0, 0, 0.5)", "least_direct_gap_eV": 5.84, "band_gap_with_spin_orbit_eV": null}, "ground_state": {"method": "r²SCAN", "program": "dft", "energy_above_hull_meV_per_atom": 0, "band_gap_eV": 1.07, "band_gap_with_spin_orbit_eV": 0.75, "magnetic_order": "ferromagnetic", "kind_of_order_is_decided_in_this_method": false}, "notes_on_the_results": {"notes": ["Both edges belong to the minority spin.", "The conduction bands are as low at the zone-boundary point k = (0.5, 0, −0.5), to within 0.01 eV.", "HSE06 with spin–orbit coupling isn't set up here for magnets. The change that the coupling makes in r²SCAN would leave a gap of 5.52 eV, but what it does to this partly filled shell there needn't hold in HSE06.", "The remaining notes are on the crystal's structure and ground state.", "The magnetic order is undecided, since the lowest states are too close to rank with confidence.", "The gap depends on the order: in r²SCAN and on the same k-points, another state, with opposed spins and no net moment, has a gap that is 0.12 eV wider."]}, "run_times": {"this_property": ["HSE06 single point with band energies (28 atoms, 24 k-points, bands at 4 k-points, spin-polarised): 11 min on 16 vCPUs (Intel Xeon)."]}}